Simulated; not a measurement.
{"formula": "CsK2AgCl4", "space_group": "Cmcm", "property": "Bader charges", "method": {"name": "r²SCAN+rVV10, with Bader's analysis of the density", "program": "our DFT code", "known_error": "In our tests on over 100 crystals, our DFT code's and VASP's mean charges of an element differed by 0.01 e in the median, and by about 0.3 e at most, in perchlorates, where our DFT code's match a calculation with all the electrons."}, "notes": ["Sites are numbered by element in the order of the structure's list, and are given only where an element's atoms differ by 0.05 e or more.", "A Bader charge is not an oxidation state: in a salt it's usually smaller, and in an alloy it also counts how the atoms share the space.", "Our own script averages the atoms' charges, and gives any maximum of the density on a bond between two like atoms of a non-metal or metalloid to those atoms.", "The remaining notes are on the crystal's structure and ground state.", "r²SCAN+rVV10 puts Cu's and Ag's filled d levels too high, so such a compound's gap is typically 1 to 2 eV too narrow, and can close."], "values": {"mean_charges_e": {"Cs": 0.87, "K": 0.85, "Ag": 0.53, "Cl": -0.77}, "charges_of_unlike_sites_e": {"Cl1": -0.85, "Cl2": -0.7, "Cl3": -0.77}, "mean_basin_volumes_Å3": {"Cs": 39.2, "K": 20.8, "Ag": 22.9, "Cl": 36.1}}, "structure": {"cell": {"a": 4.437, "b": 15.002, "c": 15.053}, "sites": [["Cs", "4c", 0, 0.1145, 0.25], ["K", "8f", 0, 0.3703, 0.0515], ["Ag", "4c", 0, 0.8473, 0.25], ["Cl", "4a", 0, 0, 0], ["Cl", "4c", 0, 0.4364, 0.25], ["Cl", "8f", 0, 0.2617, 0.6189]], "relaxed_in": "r²SCAN+rVV10", "starting_structure": "a calculated one from the Alexandria database"}, "ground_state": {"method": "r²SCAN+rVV10", "program": "our DFT code", "energy_above_hull_meV_per_atom": 21, "magnetic_order": "none"}, "run_times": {"this_property": ["Our DFT code, r²SCAN+rVV10 single point with Bader charges (16 atoms, 80 k-points): 9 s on 16 vCPUs (AMD EPYC)."]}}